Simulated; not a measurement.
{"formula": "Tl2CeMgSe4", "space_group": "P2/m", "property": "refractive index and optical absorption", "method": {"name": "r²SCAN+rVV10 by independent particles, moved to HSE06's gap, without excitons, local fields, phonons or spin–orbit coupling", "program": "dft", "known_error": "In our tests on 54 crystals with direct gaps over 1.2 eV, it missed the refractive index measured below the gap by 3% on average, while Abbe numbers were about a quarter too high, and absorption near the edge was often only half the measured."}, "notes": ["The onsets share the error of HSE06's gap. In our three tests on gaps that end in an empty f level, HSE06 without spin–orbit coupling lay 0 to 1.1 eV above the measured optical gap.", "Coordinates of k are in the reciprocal axes of the conventional cell.", "The remaining notes are on the crystal's structure and ground state.", "r²SCAN leaves the 4f electron of trivalent Ce at the Fermi level, which can make an insulator a metal. A partly filled 4f shell has several states in r²SCAN, and a calculation can end in one that is up to 0.1 eV per atom above the lowest.", "With spin–orbit coupling a gap in r²SCAN+rVV10 is usually too narrow, so it needn't be nearer the real one than the gap without."], "caution": "Some of these results are doubtful; see the notes after them.", "values": {"refractive_index_at_long_wavelengths": 2.88, "electronic_permittivity": 8.3, "refractive_index_at_589_nm": 3.5, "refractive_index_at_589_nm_by_polarisation": {"at 49° from a": 3.31, "along b": 3.4, "at 31° from c": 3.78}, "birefringence_at_long_wavelengths": 0.214, "birefringence_at_589_nm": 0.476, "abbe_number": null, "onset_of_direct_absorption_at_1_per_μm_eV": 1.78, "onset_above_band_gap_eV": 0.83, "onset_of_direct_absorption_at_10_per_μm_eV": 2.24, "direct_absorption_at_589_nm_per_μm": 6.0, "efficiency_of_an_ideal_solar_cell_0.5_μm_thick_by_direct_absorption_percent": 13.0}, "structure": {"cell": {"a": 6.958, "b": 4.153, "c": 8.014, "beta": 107.49}, "sites": [["Tl", "1a", 0, 0, 0], ["Tl", "1e", 0.5, 0.5, 0], ["Ce", "1f", 0, 0.5, 0.5], ["Mg", "1g", 0.5, 0, 0.5], ["Se", "2m", 0.2409, 0, 0.7074], ["Se", "2n", 0.2722, 0.5, 0.3017]], "relaxed_in": "r²SCAN+rVV10", "starting_structure": "a calculated one from the Alexandria database"}, "ground_state": {"method": "r²SCAN+rVV10", "program": "dft", "energy_above_hull_meV_per_atom": 33, "magnetic_order": "none"}, "notes_on_the_results": {"notes": ["Every transition is moved up by 0.92 eV, which makes the least direct gap 1.34 eV, as in HSE06. The band gap in HSE06 is 0.94 eV, and without phonons nothing is absorbed between the two.", "The transition across r²SCAN+rVV10's least direct gap, at the zone-boundary point k = (0, 0, 0.5), is forbidden or nearly so: its Kane energy 2|p|²/m is under 0.01 eV. The first transition at that point whose mean Kane energy is 1 eV or more lies 2.00 eV higher.", "Direct absorption that is under 1 per μm, but can still matter in a thick piece, begins at the least direct gap of 1.34 eV.", "Some polarisation reaches 1 per μm at 1.73 eV, and at 1.82 eV all of them do, a spread of 0.09 eV. The first polarisation lies at 12° from c and the last along b, 90° apart.", "Up to 8 eV, the mean ε₂, smoothed by 0.1 eV, has peaks of 6.7 at 2.7 eV and 12 at 6.0 eV.", "Light of 589 nm lies above the direct gap, so the index there is the real part of a complex one, which we haven't tested and which can change fast with the wavelength. The mean index rises by 0.0241 from 656 to 486 nm, for an Abbe number of 103.9, which doesn't count, since the crystal absorbs at or near those wavelengths.", "Sunlight (AM1.5G) offers 51.3 mA/cm² above the band gap of 0.94 eV, of which a film 500 nm thick on a mirror, with no reflection at its front, absorbs 22.3 by direct transitions. With only the radiative loss of a perfect absorber with that gap, a film's efficiency would be 13.0%. With so indirect a gap a real film also absorbs with a phonon's help, as silicon does, and could be far more efficient. That is as uncertain as the absorption near the edge.", "The shift exceeds the gap that it corrects, so the strength of the absorption near the edge is uncertain. If p, d or f levels of Tl form a band edge, spin–orbit coupling mixes them, which can brighten a weak or forbidden transition, though not one that parity forbids, and can shrink the spread between polarisations. r²SCAN+rVV10 misplaces the f levels of Ce, so the transitions from or to them are unreliable.", "Spin–orbit coupling, which is left out, narrows the least direct gap by 0.07 eV, and may move the onsets by as much.", "The remaining notes are on the crystal's structure and ground state.", "In r²SCAN+rVV10, a gap as narrow as this crystal's is often half the real one, or less.", "Its Ce comes out tetravalent, with no moment, which is doubtful in a compound without N, O, F or Cl: in our tests Ce was trivalent in all 30 such compounds that had a gap and a measured structure, though most of their formulas ask for that. So the real crystal, if it exists, may have moments on Ce, and then a narrower gap or none, whatever the method's usual error."]}, "run_times": {"this_property": ["HSE06 single point with band energies (8 atoms, 72 k-points, bands at 5 k-points): 2.5 min on 16 vCPUs (Intel Xeon).", "HSE06 single point (8 atoms, 72 k-points): 2.0 min on 16 vCPUs (AMD EPYC).", "r²SCAN+rVV10 single point with independent-particle optics (8 atoms, 140 k-points, 70-point k-mesh for the optics, 108 bands, k·p interpolation between the k-points): 71 s on 4 vCPUs (Intel Xeon).", "r²SCAN+rVV10 single point with independent-particle optics (8 atoms, 140 k-points, 1 k-point for the optics, 23 empty bands): 49 s on 4 vCPUs (Intel Xeon).", "Together these used 81 vCPU-minutes."]}}